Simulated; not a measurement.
{"fragment": "RuF", "formula": "RuF", "covered_by": "Ru*, 14 in the cell, or 14.4 a nm²", "face": "CsCl-type RuSi(110)", "about": "Part of a network of reactions for the thermal atomic layer deposition of RuSi on itself. The slab was cut from the crystal at rev-vdW-DF2's lattice (a = 2.931 Å), and is 6.3 Å thick, with its lowest 50% of atoms held and Ru and Si outermost. In rev-vdW-DF2 it had the lowest surface energy of 8 endings of 5 low-index faces that aren't polar, each in its smallest cell, at chemical potentials midway between those of the film's equilibria with its two neighbouring solids. In rev-vdW-DF2's tests of this slab with Cl, CO and an adatom, a finer k-mesh than the energies' moved an energy of adsorption by up to 0.03 eV (1.5%), a wider cell (where the site was the same) by 0.02 eV (1.1%), and more held layers by 0.04 eV (2.2%), where the percentages are of those energies' mean size. The film is taken to be this form of the crystal, though it may grow in another, or be amorphous.", "method": "Plane-wave PAW DFT in our DFT code. rev-vdW-DF2 made the structures and vibrations, from starts that learned potentials proposed, and r²SCAN+rVV10, optB88-vdW and RPBE are single points on those structures. optB88-vdW is close kin to rev-vdW-DF2, so their agreement shows little. RPBE has no dispersion, so it binds large fragments too weakly, to the slab and to each other. A star marks what is adsorbed. Energies are electronic, with no zero-point energy unless they say so. PET-MAD ran with D3 dispersion. The slab is Ru32Si32, with its lowest 32 atoms held, in a cell of 0.97 nm² by 25 Å, with a dipole correction. Its k-mesh is 2×2 shifted for structures and 3×3 for energies, which are extrapolated from a Gaussian smearing of 0.2 eV. Each energy had a search for lower electronic states. rev-vdW-DF2's also tested for a magnet, and the other methods have spin only where it found one. But r²SCAN+rVV10, which favours magnets, was tried with spin on this layer in any case. In a bond or a structure the slab's atoms are marked (s) and the layer's (l), and z is from the slab's highest atom under the layer alone. Atoms count as bonded within 1.22 times the sum of their covalent radii plus 0.1 Å, and hollows of different stacking aren't told apart. Wavenumbers are with the slab held still, so by the reduced mass the stretch of a bond to one of its atoms is too low, by up to about half where that atom is much the lighter. The layer is held still too, so the stretch of a heavy atom's bond to one of its light atoms can be several times too low. The layer serves as the surface. Its atoms stay near their places in the lowest arrangement found in which all touch the slab, and none of the slab's moves by over about 1.8 Å. Each energy is taken against that layer alone. Whatever the equation names is added to the whole layer. Whether such a layer would form, or last at a process's temperature, isn't tested here.", "the_layer_alone_in_rev-vdW-DF2": {"copies_by_their_bonds": {"Ru to 2 Ru and 1 Si": 6, "Ru to 2 Ru and 2 Si": 5, "Ru to 1 Ru and 2 Si": 3}, "contacts_of_bonding_length_between_copies": {"Ru–Ru": 35}}, "known_errors": ["Against 9 binding energies of H, O and small molecules on Ru, Rh and Ir, derived from measurements, the mean absolute error was 0.33 eV (29% of the mean size) in rev-vdW-DF2, 0.49 (43%) in r²SCAN+rVV10, 0.33 (29%) in optB88-vdW and 0.29 (25%) in RPBE. In rev-vdW-DF2, all of them were too strong. RPBE's error is mostly that of NH₃ and two alkanes, which it binds too weakly or not at all. In rev-vdW-DF2, 7 differences between them of over 0.2 eV (0.61 on average) were 25% off, and 100% had the right sign. So rev-vdW-DF2 missed our pass mark (0.2 eV and 25%, with differences under 50% off and 85% right in sign). Trends between faces are barely tested. No measured case had a halogen, a precursor or a large ligand, or was on Mo or a compound.", "In all 26 whole reactions that were checked against tabulated enthalpies (of metal halides, carbonyls and RuO₄), all four methods put the way from the gaseous precursor to the film too far uphill, by a mean 1.6 to 1.9 eV a molecule (47% to 57% of the mean size). Their spread doesn't show this error, and how it's shared among the steps is unknown.", "That check is of clean faces. Among spectators only two values were checked, water's binding among O on Ru and CO's barrier to burning among O on Rh (with 0.44 of a layer, against the measured 0.5), and the mean absolute error was 0.18 eV (20% of the mean size) in rev-vdW-DF2, 0.33 (37%) in r²SCAN+rVV10, 0.18 (21%) in optB88-vdW and 0.27 (30%) in RPBE. These are too few for a pass.", "A lower arrangement may exist. A fragment that is no step's reactant has seldom had such a start.", "Of 161 random states and tops on covered faces, a search twice as long from another seed found one lower by over 0.1 eV for 29 (18%), by 1.12 eV at most, and only a higher one for 25. It found one for 1 of the 2 that had none.", "In 14 random cases with no spin in the narrower cells, VASP's r²SCAN+rVV10 gave the saddles' heights over their two ends within 0.008 eV of this program's on average (1.0% of their mean size), and 0.04 eV at worst."], "search": "The learned potential PET-MAD relaxed 40 starts, and then 16 changes to the lowest. Another learned potential relaxed the lowest again, with more starts. DFT relaxed 4 of the proposed structures.", "reaction": "Ru(solid) + HF(g) → RuF* + 0.5 H2(g)", "its_energy_eV": {"covered": {"rev-vdW-DF2": -1.1, "r²SCAN+rVV10": -1.26, "optB88-vdW": -1.2, "RPBE": -0.98, "range": "0.28 eV, 25% of their mean size (0.16 eV without RPBE)", "signs": "agree"}, "clean": {"rev-vdW-DF2": 0.88, "r²SCAN+rVV10": 0.77, "optB88-vdW": 0.74, "RPBE": 0.85}}, "rise_from_the_clean_face_eV": {"rev-vdW-DF2": -1.98, "r²SCAN+rVV10": -2.03, "optB88-vdW": -1.94, "RPBE": -1.83, "range": "0.20 eV, 10% of their mean size (0.09 eV without RPBE)", "signs": "agree"}, "in_rev-vdW-DF2": {"bonded": "Ru to 5 Ru", "bonded_on_the_clean_face": "Ru to 2 Ru and 2 Si", "bonds_to_the_slab_Å": {"Ru1–Ru(l)": [2.48, 2.48, 2.6, 2.6, 2.64]}, "own_bonds_Å": {"Ru1–F2": 1.85}, "bader_charge_e": -0.18, "bader_charges_e": {"Ru1": 0.37, "F2": -0.55}, "work_function_eV": {"the_layer_alone": 5.28, "with_it": 5.75}, "wavenumbers_cm-1": "93 102 128 159 182 628", "structure_Å": "Ru1 0.00 0.00 2.91; F2 -0.03 -0.06 4.77; Ru(l) 0.17 -2.40 1.94; Ru(l) 2.18 -0.48 1.82; Ru(l) -1.17 1.89 1.82; Ru(l) -2.32 -0.64 1.94; Ru(l) 1.46 2.06 2.15"}, "doubts": ["Some of these results are doubtful; see the notes after them."], "notes_on_the_results": {"doubts": ["RuF* moves distant atoms of the slab or the layer by up to 0.72 Å, so its energy may include a change of the face itself.", "RuF* had the program's warning on its electronic state: changed order, unconfirmed state.", "The layer alone had the program's warning on its electronic state: changed order, unconfirmed state."]}, "run_times": ["a search for a fragment's layers with the learned potential PET-MAD (84 atoms): 1,444 s on 16 vCPUs (AMD EPYC).", "anneals by molecular dynamics, and relaxations with a learned potential, and not DFT (78 atoms): 127 s on one shared H100.", "relaxations with a learned potential, and not DFT, 2 runs (78 to 80 atoms): 2 to 10 s each on one shared H100.", "rev-vdW-DF2 relaxation of a slab in our DFT code, 9 runs (78 to 80 atoms): 112 to 366 s each on 16 vCPUs (AMD EPYC, Intel Xeon).", "rev-vdW-DF2 single point on a slab in our DFT code, with a search for lower electronic states, 4 runs (78 to 80 atoms): 30 to 409 s each on 16 vCPUs (AMD EPYC).", "a search for a fragment's poses with the learned potential PET-MAD (80 atoms): 124 s on 16 vCPUs (AMD EPYC).", "r²SCAN+rVV10 single point on a slab in our DFT code, with a search for lower electronic states, 4 runs (78 to 80 atoms): 125 to 3,470 s each on 16 vCPUs (AMD EPYC, Intel Xeon).", "optB88-vdW single point on a slab in our DFT code, with a search for lower electronic states, 2 runs (78 to 80 atoms): 37 to 65 s each on 16 vCPUs (AMD EPYC).", "RPBE single point on a slab in our DFT code, with a search for lower electronic states, 2 runs (78 to 80 atoms): 23 to 47 s each on 16 vCPUs (AMD EPYC, Intel Xeon).", "rev-vdW-DF2 force constants of an adsorbate by finite differences in our DFT code (80 atoms): 570 s on 16 vCPUs (Intel Xeon)."]}